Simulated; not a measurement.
{"formula": "AsTeSe", "space_group": "C2/m", "property": "shifts of the vibrations at Γ with pressure", "method": {"name": "harmonic modes at Γ, from force constants by displacements in r²SCAN+rVV10, in cells with 1% less and more volume, with the shape and atoms relaxed", "program": "The DFT code, with our own scripts for the modes and their slopes", "known_error": "In our tests on 14 insulators without moments, half of 62 measured slopes, all under 10 cm⁻¹ per GPa, were met within 0.4, and nine in ten within 1.1."}, "notes": ["A Grüneisen parameter is −d ln ν/d ln V, and a slope is that times the frequency over the bulk modulus, both at zero pressure and 0 K.", "A line whose frequency is imaginary or zero is given no shift.", "In our tests, two codes' Grüneisen parameters differed by up to 0.15 for lines above 170 cm⁻¹, and mostly by up to 0.4 for those from 90 to 150, and none under 90 was compared. For a line near 90 cm⁻¹ that pressure softens fast, they were −5.9 and −4.4.", "Polar modes are taken at their transverse frequencies.", "The cell's angles change too, so the axes' changes needn't add up to the volume's.", "A negative frequency is an imaginary one.", "Wavevectors q are in the reciprocal axes of the conventional cell.", "The values leave out spin–orbit coupling.", "The remaining notes are on the crystal's structure and ground state.", "The ground state's two gaps alone don't show whether spin–orbit coupling has inverted the bands.", "With spin–orbit coupling a gap in r²SCAN+rVV10 is usually too narrow, unless the bands are inverted, so it needn't be nearer the real one than the gap without."], "caution": "Some of these results are doubtful; see the notes after them.", "values": {"highest_mode_slope_cm-1_per_GPa": null, "highest_mode_gruneisen_parameter": null, "least_gruneisen_parameter_of_modes_from_50_cm-1": null, "modes": [{"frequency_cm-1": -43, "symmetry": "Au", "allowed_in": "infrared", "gruneisen_parameter": null, "slope_cm-1_per_GPa": null, "kinetic_energy_and_motion": "As 72%, Se 17%; stretches As–Se"}, {"frequency_cm-1": 51, "symmetry": "Bg", "allowed_in": "Raman", "gruneisen_parameter": null, "slope_cm-1_per_GPa": null, "kinetic_energy_and_motion": "As 87%; stretches As–Se"}, {"frequency_cm-1": 58, "symmetry": "Ag", "allowed_in": "Raman", "gruneisen_parameter": null, "slope_cm-1_per_GPa": null, "kinetic_energy_and_motion": "Te 57%, As 24%, Se 19%"}, {"frequency_cm-1": 59, "symmetry": "Bg", "allowed_in": "Raman", "gruneisen_parameter": null, "slope_cm-1_per_GPa": null, "kinetic_energy_and_motion": "Te 72%, Se 28%"}, {"frequency_cm-1": 68, "symmetry": "Bu", "allowed_in": "infrared", "gruneisen_parameter": null, "slope_cm-1_per_GPa": null, "kinetic_energy_and_motion": "Te 54%, Se 25%, As 22%"}, {"frequency_cm-1": 94, "symmetry": "Au", "allowed_in": "infrared", "gruneisen_parameter": null, "slope_cm-1_per_GPa": null, "kinetic_energy_and_motion": "Se 55%, Te 44%"}, {"frequency_cm-1": 114, "symmetry": "Ag", "allowed_in": "Raman", "gruneisen_parameter": null, "slope_cm-1_per_GPa": null, "kinetic_energy_and_motion": "Se 55%, As 40%"}, {"frequency_cm-1": 119, "symmetry": "Bu", "allowed_in": "infrared", "gruneisen_parameter": null, "slope_cm-1_per_GPa": null, "kinetic_energy_and_motion": "Se 60%, Te 40%"}, {"frequency_cm-1": 131, "symmetry": "Bg", "allowed_in": "Raman", "gruneisen_parameter": null, "slope_cm-1_per_GPa": null, "kinetic_energy_and_motion": "Se 62%, Te 26%"}, {"frequency_cm-1": 139, "symmetry": "Ag", "allowed_in": "Raman", "gruneisen_parameter": null, "slope_cm-1_per_GPa": null, "kinetic_energy_and_motion": "Se 67%, Te 30%"}, {"frequency_cm-1": 149, "symmetry": "Bu", "allowed_in": "infrared", "gruneisen_parameter": null, "slope_cm-1_per_GPa": null, "kinetic_energy_and_motion": "As 70%; stretches As–Se"}, {"frequency_cm-1": 169, "symmetry": "Ag", "allowed_in": "Raman", "gruneisen_parameter": null, "slope_cm-1_per_GPa": null, "kinetic_energy_and_motion": "As 58%, Te 35%"}, {"frequency_cm-1": 188, "symmetry": "Ag", "allowed_in": "Raman", "gruneisen_parameter": null, "slope_cm-1_per_GPa": null, "kinetic_energy_and_motion": "Te 72%, As 28%"}, {"frequency_cm-1": 261, "symmetry": "Ag", "allowed_in": "Raman", "gruneisen_parameter": null, "slope_cm-1_per_GPa": null, "kinetic_energy_and_motion": "Se 52%, As 48%; stretches As–Se"}, {"frequency_cm-1": 276, "symmetry": "Bu", "allowed_in": "infrared", "gruneisen_parameter": null, "slope_cm-1_per_GPa": null, "kinetic_energy_and_motion": "As 54%, Se 45%; stretches As–Se"}], "bulk_modulus_GPa": 22, "percent_change_of_axes_for_1_percent_of_volume": {"a": 0.61, "b": 0.17, "c": 0.43}}, "structure": {"cell": {"a": 11.079, "b": 3.993, "c": 7.98, "beta": 106.28}, "sites": [["As", "4i", 0.1272, 0, 0.3415], ["Te", "4i", 0.373, 0, 0.9167], ["Se", "4i", 0.3496, 0, 0.4028]], "relaxed_in": "r²SCAN+rVV10", "starting_structure": "a calculated one from the Alexandria database"}, "ground_state": {"method": "r²SCAN+rVV10", "program": "dft", "energy_above_hull_meV_per_atom": 38, "magnetic_order": "none"}, "notes_on_the_results": {"notes": ["An imaginary frequency means that in r²SCAN+rVV10 the crystal would distort along that vibration. Moving the atoms along the vibration at 43i cm⁻¹ would lower the space group to C2.", "No shift counts as a value, since the structure is unstable as calculated.", "Its harmonic spectrum, by frozen waves, has a mode of 53i cm⁻¹ at q = (1, 0, 1/2), so the crystal may distort at 0 K, and all of this is for the undistorted structure.", "The remaining notes are on the crystal's structure and ground state.", "In r²SCAN+rVV10, a gap as narrow as this crystal's is often half the real one, or less."]}, "run_times": {"this_property": ["r²SCAN+rVV10 relaxation in a fixed cell, 9 runs (6 atoms, 240 k-points): from 7 s (1 step) to 22 s (6 steps) on 16 vCPUs (AMD EPYC), summing to 2.0 min.", "r²SCAN+rVV10 finite-difference Γ-point phonons with their ground state, 3 runs (6 atoms, 240 k-points): 53 to 56 s each on 16 vCPUs (AMD EPYC), summing to 2.7 min.", "Together these used 75 vCPU-minutes."]}}